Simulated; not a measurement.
{"formula": "SrCdInBr5", "space_group": "C2/c", "property": "electric field gradients and quadrupole couplings", "method": {"name": "r²SCAN+rVV10", "program": "dft", "known_error": "In our tests on 74 crystals, 83 quadrupole couplings of various elements lay typically 10% from the measured ones, and within 25% four times in five, though small ones can be far off."}, "notes": ["The gradients are for atoms at rest. Vzz is the tensor's principal value of largest size. A coupling is the size of eQVzz/h, for the isotope's tabulated quadrupole moment Q (Stone, IAEA, INDC(NDS)-0833, 2021). A site's number counts its element's sites in the structure's order.", "Spin–orbit coupling is left out, which can move the gradients at and beside In. In our tests it moved some heavy elements' by next to nothing, and Bi's in Bi₂Se₃ by over half.", "The remaining notes are on the crystal's structure and ground state.", "The gap of a halide in r²SCAN+rVV10 is typically 25 to 35% too narrow, by our tests."], "structure": {"cell": {"a": 9.474, "b": 12.765, "c": 10.364, "beta": 112.01}, "sites": [["Sr", "4a", 0, 0, 0], ["Cd", "4e", 0, 0.3244, 0.25], ["In", "4e", 0, 0.6513, 0.25], ["Br", "4e", 0, 0.8907, 0.25], ["Br", "8f", 0.1417, 0.2086, 0.129], ["Br", "8f", 0.1764, 0.4328, 0.4635]], "relaxed_in": "r²SCAN+rVV10", "starting_structure": "a calculated one from the Alexandria database"}, "values": {"sites": {"Sr": {"Vzz_1e21_V_per_m2": -4.08, "asymmetry": 0.15, "isotope": "87Sr", "quadrupole_coupling_size_MHz": 30.1, "highest_NQR_line_MHz": 5.01}, "Cd": {"Vzz_1e21_V_per_m2": -3.75, "asymmetry": 0.3}, "In": {"Vzz_1e21_V_per_m2": 6.97, "asymmetry": 0.35, "isotope": "115In", "quadrupole_coupling_size_MHz": 130, "highest_NQR_line_MHz": 21.5}, "Br1": {"Vzz_1e21_V_per_m2": -8.97, "asymmetry": 0.71, "Vzz_axis": "at 81° to its shortest bond (to Sr)", "isotope": "79Br", "quadrupole_coupling_size_MHz": 67.0, "highest_NQR_line_MHz": 36.2}, "Br2": {"Vzz_1e21_V_per_m2": 19.9, "asymmetry": 0.27, "Vzz_axis": "towards a neighbouring Cd", "isotope": "79Br", "quadrupole_coupling_size_MHz": 149, "highest_NQR_line_MHz": 75.2}, "Br3": {"Vzz_1e21_V_per_m2": 20.7, "asymmetry": 0.14, "Vzz_axis": "towards a neighbouring Cd", "isotope": "79Br", "quadrupole_coupling_size_MHz": 155, "highest_NQR_line_MHz": 77.5}}}, "ground_state": {"method": "r²SCAN+rVV10", "program": "dft", "energy_above_hull_meV_per_atom": 89, "magnetic_order": "none"}, "notes_on_the_results": {"notes": ["By Löwdin's projections, Br1's p orbital along the axis of Vzz holds 1.88 electrons, and the two across it 1.78 each on average; Br2's p orbital along the axis of Vzz holds 1.76 electrons, and the two across it 1.88 each on average; Br3's p orbital along the axis of Vzz holds 1.77 electrons, and the two across it 1.88 each on average. These counts move charge from anions to cations, so they compare only between sites with like neighbours, and to about 0.03 electron. In our tests an imbalance of under 0.2 electron followed the gradient poorly."]}, "run_times": {"this_property": ["r²SCAN+rVV10 single point with electric field gradients (16 atoms, 84 k-points): 16 s on 16 vCPUs (Intel Xeon).", "r²SCAN+rVV10 single point (16 atoms, 84 k-points): 27 s on 16 vCPUs (Intel Xeon).", "Together these used 11 vCPU-minutes."]}}